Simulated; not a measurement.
{"formula": "Ni5B2", "space_group": "C2/c", "property": "Bader charges", "method": {"name": "r²SCAN, with Bader's analysis of the density", "program": "our DFT code", "known_error": "In our tests on over 100 crystals, our DFT code's and VASP's mean charges of an element differed by 0.01 e in the median, and by about 0.3 e at most, in perchlorates, where our DFT code's match a calculation with all the electrons."}, "notes": ["Sites are numbered by element in the order of the structure's list, and are given only where an element's atoms differ by 0.05 e or more.", "A Bader charge is not an oxidation state: in a salt it's usually smaller, and in an alloy it also counts how the atoms share the space.", "Our own script averages the atoms' charges, and gives any maximum of the density on a bond between two like atoms of a non-metal or metalloid to those atoms.", "Electrons between the atoms, as in an electride, count as an atom's unless the density has a maximum there."], "values": {"mean_charges_e": {"Ni": 0.09, "B": -0.23}, "charges_of_unlike_sites_e": {"Ni1": 0.03, "Ni2": 0.13, "Ni3": 0.08}, "mean_basin_volumes_Å3": {"Ni": 9.9, "B": 7.0}}, "structure": {"cell": {"a": 11.206, "b": 4.471, "c": 5.102, "beta": 97.51}, "sites": [["Ni", "4e", 0, 0.0839, 0.25], ["Ni", "8f", 0.0929, 0.3889, 0.9268], ["Ni", "8f", 0.2184, 0.0798, 0.3144], ["B", "8f", 0.1119, 0.2035, 0.5802]], "relaxed_in": "r²SCAN", "starting_structure": "a calculated one, made by putting other elements into a structure from the Materials Project or the Crystallography Open Database and relaxing it with the learned potential PET-OMat"}, "ground_state": {"method": "r²SCAN", "program": "our DFT code", "energy_above_hull_meV_per_atom": 0, "magnetic_order": "none"}, "run_times": {"this_property": ["Our DFT code, r²SCAN single point with Bader charges (14 atoms, 750 k-points): 28 s on 16 vCPUs (AMD EPYC)."]}}